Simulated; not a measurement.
{"formula": "Rh4ZnB3", "space_group": "Pmmm", "property": "optical response and colour of a metal", "method": {"name": "r²SCAN", "program": "dft", "known_error": "In our tests on 21 metals, its reflectance near 633 nm missed the measured one by 4 percentage points in the median, but by 19 to 28 in copper, TiN and AuAl₂, and in an earlier test by 38 in VN."}, "notes": ["The spectrum is that of independent particles, without local fields or spin–orbit coupling. The free electrons' damping isn't calculated, but taken as 0.1 eV. The transitions between bands are smeared by 0.1 eV, and their lifetimes, which would smooth peaks and dips, are left out.", "A reflectance is a flat surface's at normal incidence, and the colour is that of its mirror reflection in daylight. They and ε are means over polarisations. The film is free-standing and has that mean ε, and the sunlight is AM1.5G. The sphere is far smaller than the wavelength, and a value for a range is a mean over photon energy.", "The lowest plasmon is taken as the first energy at which ε₁ rises through zero with an ε₂ under 2, or under 5 if that zero is sharp. The strongest peak of energy loss can lie far higher. Over 8 eV ε₁ often grazes zero, so the plasmon can be many eV wide, and another zero could have counted. Its energy hasn't been tested against measurement."], "structure": {"cell": {"a": 2.78, "b": 2.818, "c": 22.712}, "sites": [["Rh", "2q", 0, 0, 0.3076], ["Rh", "2r", 0, 0.5, 0.4183], ["Rh", "2s", 0.5, 0, 0.196], ["Rh", "2t", 0.5, 0.5, 0.0833], ["Zn", "1a", 0, 0, 0], ["Zn", "1d", 0.5, 0, 0.5], ["B", "2q", 0, 0, 0.1207], ["B", "2r", 0, 0.5, 0.2399], ["B", "2s", 0.5, 0, 0.3778]], "relaxed_in": "r²SCAN", "starting_structure": "a calculated one, made by putting other elements into a structure from the Materials Project or the Crystallography Open Database and relaxing it with the learned potential PET-OMat"}, "values": {"unscreened_plasma_energy_of_free_electrons_eV": 4.81, "least_unscreened_plasma_energy_over_polarisations_eV": 3.61, "polarisation_of_plasmon_and_onset": "along b", "lowest_plasmon_eV": 13.38, "interband_onset_eV": null, "reflectance_percent": {"450 nm": 41, "550 nm": 45, "633 nm": 48, "650 nm": 49}, "permittivity_at_633_nm": {"ε1": 1.3, "ε2": 15}, "interband_ε2": {"0.5 eV": 55, "0.75 eV": 33, "1 eV": 24, "1.25 eV": 20, "1.5 eV": 18, "2 eV": 14, "3 eV": 12, "5 eV": 9.7}, "colour_CIELAB": {"L*": 73, "a*": 1, "b*": 4, "C*": 4}, "sunlight_absorbed_by_an_opaque_piece_percent": 45, "daylight_through_a_10_nm_film_percent": 31, "width_of_hyperbolic_range_eV": 0.0, "absorption_of_a_small_sphere_in_water_um2_per_um3": {"400 to 700 nm": 16, "700 to 1350 nm": 7.0}, "mean_interband_ε2_from_800_to_2500_nm": 27}, "ground_state": {"method": "r²SCAN", "program": "dft", "energy_above_hull_meV_per_atom": 47, "magnetic_order": "none"}, "notes_on_the_results": {"notes": ["The free electrons' plasma energy is 4.81 eV (5.0 along a, 5.6 along b and 3.6 along c). The plasmon is given for light polarised along b, where the crystal conducts best. That polarisation's ε₁ first rises through zero at 2.27 eV, but with an ε₂ of 11 that is too damped to count as a plasmon. The lowest zero that is sharp, or has little loss, is the plasmon at 13.38 eV.", "For light polarised along b, the ε₂ of the transitions between bands is already over 1 at 0.3 eV, the lowest energy that is looked at, so no onset is given. A clear window, in which it stays under 1 just above the plasmon, is looked for only where the plasmon lies under 5 eV.", "At 633 nm, by axis, ε is 2.0 + 14i along a, −1.7 + 13i along b and 3.6 + 17i along c. Depending on the polarisation, it reflects 45% along a, 50% along b and 48% along c, a contrast of 4 points by the unrounded values.", "The absorption of a small sphere of it in water has no strong, clear peak between 0.5 and 5 eV, but rises to 48 μm² per μm³ by 5 eV. The sphere's plasmon needs ε₁ near −3.5 and a small ε₂.", "From 1.54 eV to 2.26 eV, ε₁ is negative for one polarisation and positive for another, and that is the widest of several such stretches. But to count as hyperbolic it has to be larger in size than ε₂ in both, and no such range is 0.05 eV wide. Within that stretch it comes nearest at 1.88 eV, where ε is 1.3 + 15i along a, −2.5 + 14i along b and 3.2 + 18i along c."]}, "run_times": {"this_property": ["r²SCAN single point with independent-particle optics (16 atoms, 338 k-points, 191 bands, k·p interpolation between the k-points): 4.1 min on 4 vCPUs (AMD EPYC)."]}}